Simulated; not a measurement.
{"formula": "Y(SeO3)F", "space_group": "P2_1/m", "property": "lattice thermal conductivity", "of": {"temperature_K": 600}, "method": {"name": "the phonons' Boltzmann equation by relaxation times, with three-phonon and isotope scattering, and wave-like tunnelling between branches, on forces from r²SCAN", "program": "The DFT code and phono3py 4.13, with our own scripts for the force constants", "known_error": "In our tests near 300 K, some in PBEsol, crystals that were too anharmonic for this method or had imaginary modes came out at 0.3 to 4 times the measured value."}, "notes": ["The crystal is taken as perfectly ordered, and any mixing of its elements on one kind of site, as in a solid solution, would usually lower the conductivity, and greatly if their masses differ widely.", "An element's sites are numbered in the order in which the structure lists them.", "Wavevectors q are in the reciprocal axes of the conventional cell.", "The remaining notes are on the crystal's structure and ground state.", "A real form can lie above another if it is made at high pressure or temperature. DFT can also misrank two forms, as r²SCAN puts rutile above anatase, and hcp Co above bcc.", "The gap in r²SCAN is typically 20 to 30% too narrow, by our tests."], "caution": "Some of these results are doubtful; see the notes after them.", "structure": {"cell": {"a": 4.387, "b": 7.013, "c": 6.562, "beta": 95.62}, "sites": [["Y", "2e", 0.0397, 0.25, 0.1326], ["Se", "2e", 0.8175, 0.25, 0.6486], ["O", "2e", 0.0777, 0.25, 0.4796], ["O", "4f", 0.0564, 0.574, 0.1806], ["F", "2e", 0.5392, 0.25, 0.1412]], "relaxed_in": "r²SCAN", "starting_structure": "a calculated one from the Materials Project"}, "values": {"conductivity_W_per_m_K": null}, "ground_state": {"method": "r²SCAN", "program": "dft", "energy_above_hull_meV_per_atom": 11, "magnetic_order": "none"}, "notes_on_the_results": {"notes": ["The conductivity isn't settled, since the fitted force constants give imaginary phonons, among them one of 10i cm⁻¹ at q = (1/6, 0, 1/6) (in the Brillouin zone of P2_1/m), moving the atoms mostly along b, with 32% of its kinetic energy on Se, 31% on Y and 28% on O (21% on O2), so the crystal may be unstable at 0 K in this method, though the error from the fit or the k-points can be as large in a soft mode.", "With the imaginary modes simply left out, phono3py gives 1.2 W/(m K) at 600 K, as a mean over directions, with principal values from 0.92 to 1.6. That is by relaxation times and tunnelling, and without four-phonon scattering. It may be far off, and counts as no value. In our test in DFT, five real crystals with modes of up to 110i cm⁻¹ came out at 0.3 to 1.9 times their measured conductivities.", "A separate calculation of its harmonic spectrum, by frozen waves, found no imaginary mode at its own wavevectors.", "The remaining notes are on the crystal's structure and ground state.", "Another structure of this formula, one from the Materials Project in space group P2_1/c, lies 7 meV per atom below the crystal."]}, "run_times": {"this_property": ["Drawing of randomly displaced supercells: 1 s on 4 vCPUs (AMD EPYC).", "r²SCAN single point, 64 runs: from 11 s (36 atoms, 4 k-points) to 25 s (60 atoms, 4 k-points) on 4 vCPUs (AMD EPYC), summing to 19 min.", "r²SCAN single point, 58 runs: from 7 s (48 atoms, 2×2×2 k-mesh) to 17 s (60 atoms, 8 k-points) on 16 vCPUs (AMD EPYC), summing to 11 min.", "r²SCAN DFPT permittivity and Born charges with their ground state (12 atoms, 48 k-points, further k-points of its own for the field's response): 23 s on 4 vCPUs (Intel Xeon).", "phono3py, harmonic phonons, after a fit of force constants to given forces (12 atoms, 819 q-points): 65 s on 16 vCPUs (AMD EPYC).", "phono3py, phonon Boltzmann transport by relaxation times with three-phonon scattering, after a fit of force constants to given forces (12 atoms, 819 q-points): 4.3 min on 16 vCPUs (AMD EPYC).", "Together these used 5.6 vCPU-hours."]}}